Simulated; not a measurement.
{"formula": "Ru", "space_group": "P6_3/mmc", "property": "the elastic constants, and the bulk, shear and Young's moduli, in HSE06+D3", "method": {"name": "small strains in HSE06, starting from the crystal as relaxed in HSE06+D3", "program": "dft", "run_in": "HSE06+D3", "as_run": ["The DFT code strained the relaxed crystal in HSE06+D3. Its stresses are corrected for a coarse k-mesh by runs of r²SCAN+rVV10. r²SCAN has next to no gap there, so that correction is rough."], "in_general": "The crystal is relaxed in HSE06, with D3 dispersion if its ground state is in HSE06+D3 or has layers, chains or molecules, and strained slightly along each independent direction, in its magnetic order. Each cell's atoms are relaxed on a coarse k-mesh, and r²SCAN's change of stress on a fine one corrects for that, except in magnetic, correlated or nearly gapless insulators. The moduli are Hill's means at 0 K. The DFT code relaxes the crystal and each strained cell's atoms, and gives the stresses. Our own scripts combine them and fit the constants."}, "caution": "Some of these results are doubtful; see the notes after them.", "structure": {"cell": {"a": 2.657, "c": 4.196}, "sites": [["Ru", "2c", "1/3", "2/3", 0.25]], "relaxed_in": "HSE06+D3", "starting_structure": "a measured one from the Crystallography Open Database"}, "values": {"bulk_modulus_in_HSE06+D3_in_GPa": 398, "shear_modulus_in_HSE06+D3_in_GPa": 255, "Young's_modulus_in_HSE06+D3_in_GPa": 631}, "notes_on_the_results": {"notes": ["The DFT code strained the relaxed crystal in HSE06+D3. Its stresses are corrected for a coarse k-mesh by runs of r²SCAN+rVV10. r²SCAN has next to no gap there, so that correction is rough.", "Elastic constants in GPa (atoms relaxed under strains of about 2%, x along a and y in the plane of a and b): C₁₁ = 731, C₁₂ = 229, C₁₃ = 211, C₃₃ = 823, C₄₄ = 242.", "A polycrystal, by Hill's mean: bulk modulus 398 GPa, shear modulus 255 GPa, Young's modulus 631 GPa, Poisson's ratio 0.24.", "With 3,179 k-points on the coarse mesh in place of 2,250, the bulk and shear moduli are 398 and 256 GPa, and single strains' stiffnesses move by up to 1%.", "Held at the hybrid's lattice and not its own, and with its atoms relaxed, r²SCAN+rVV10 gives a bulk modulus of 428 GPa and a shear modulus of 247 GPa."], "on_the_method": {"caveats": ["With 3,179 k-points on the coarse mesh in place of 2,250, the bulk and shear moduli are 398 and 256 GPa, and single strains' stiffnesses move by up to 1%."]}}, "run_times": {"this_calculation": ["r²SCAN+rVV10 relaxation in a fixed cell for the elastic constants, 5 runs (2 atoms, 19,220 k-points): from 3 s (1 step) to 35 s (3 steps) on 16 vCPUs (AMD EPYC), summing to 77 s.", "HSE06+D3 relaxation in a fixed cell for the elastic constants, 4 runs (2 atoms, 2,250 k-points): from 25 s (1 step) to 5.0 min (3 steps) on 16 vCPUs (AMD EPYC), summing to 9.6 min.", "r²SCAN+rVV10 single point for the elastic constants, 10 runs (2 atoms): from 4 s (3,179 k-points) to 14 s (19,220 k-points) on 4 vCPUs, summing to 82 s.", "r²SCAN+rVV10 single point for the elastic constants, 2 runs (2 atoms, 19,220 k-points): 8 to 14 s each on 16 vCPUs.", "HSE06+D3 single point for the elastic constants, 4 runs (2 atoms, 3,179 k-points): 52 s to 4.2 min each on 16 vCPUs (AMD EPYC), summing to 8.4 min.", "Together these used 5.3 vCPU-hours."]}}